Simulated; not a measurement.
{"what": "The passage of one Br atom through graphene with a divacancy whose 4 rim atoms are replaced by O.", "series": ["Non-metal atoms through graphene with a divacancy whose 4 rim atoms are replaced by O (the atom changes)", "Br atoms through openings in graphene (the opening changes)"], "method": "Plane-wave PAW DFT in VASP 6.6.1, with Gaussian smearing of 0.05 eV, and a correction of the energy for the cell's dipole. Structures, and every value that names no other method, are from r²SCAN+rVV10 on a shifted 2×2 k-mesh, at its own lattice constant. Structures, paths and vibrations are on quicker settings (450 eV, coarser grids and softer datasets), and the values under energies are single points at 500 eV. At each minimum and top the next lower total moment was tried too. So was the next higher, if the free guest and the empty sheet have that much, if moments were opposed, or if the gap for turning a spin was under 1.2 eV. Where a low-lying state had two or more unpaired electrons on separate atoms, one start with those opposed was tried as well. The values of HSE06+D3(BJ), rev-vdW-DF2, RPBE+D3(0) are single points at those structures, from r²SCAN+rVV10's lowest spin state and any of another total within 0.4 eV, and not their own minima or saddles. D3 is added by the library dftd3, with no three-body term. Each value under energies includes the change that r²SCAN+rVV10 gave on a shifted 4×4 k-mesh. The periodic cell is neutral, with one guest, and the sheet free-standing, with no substrate or field. Spin is collinear, with no spin–orbit coupling. Energies are static, with no zero-point or thermal terms, except where they say so.", "search": "The learned potential PET-MAD-S 1.6 proposed the structures: it dropped the atom on up to ten spots of each face (or of one, where they're alike) and put it at 16 random places in the sheet, all within 2.5 Å of the defect's middle, and relaxed 8 ways through, of which 1 had its minima relaxed in DFT. The minima and tops given here were then relaxed in r²SCAN+rVV10, with every atom free and the cell fixed, by our own optimiser. A hop's images were roughly relaxed across it, each with a spring to its proposed place, and its saddle was then converged with no spring. A saddle's order was tested only in the guest's own vibrations. The atom was also dropped into the widest channel in r²SCAN+rVV10 itself, and straight over the potential's best landing if that lay within the sheet and no other drop had reached it. The path is the lowest over all those hops, which may be joined through copies by symmetry. Hops that looked far lower than the highest weren't climbed. No path was tried on which the atom stays behind in place of one of the sheet's, or carries one away, so a lower route may exist.", "lab_check": "This kind missed its only measured barrier: r²SCAN+rVV10 gives 4.2 eV for H through flat graphene, four times the 1.0 eV that one lab infers for it (Sun et al., arXiv:1912.09220), perhaps of another process. H's binding to graphene is within 3% of a value inferred from its lifetime on graphite, and Si's bond in graphene's vacancy within 4% of its imaged length. Six of seven observed sites or moments are right. The exception is H on h-BN, which is seen on B in a thin film, and here rests unbonded. Nothing is checked for the chalcogenides, or for a barrier at a defect.", "known_errors": "The search can miss a lower path or minimum. Two random cases that were searched again, harder and from another seed, gave the same within 1 meV, which is too few to say how often. The cell's size is still untested for atoms. The other functionals are at the main one's lattice constant, so part of their spread is strain. In graphene and h-BN, RPBE gains about 0.8 eV for each Å by which the sheet's bonds lengthen in all, which can be most of a low barrier, and rev-vdW-DF2 a third of that. ", "definitions": "A minimum counts if the guest has pulled none of the sheet's atoms from its place and lies within 3.3 Å of the defect's axis, or else only where no other was found. A landing is the lowest such one that an atom dropped from that side relaxed into, which can lie within the sheet, or any lower one on the paths at over 0.5 Å from the middle on that side, if the way from there has the same top. A barrier is the path's top over that landing, so it leaves out the energy to get away again afterwards. The binding energy is the free atom's and the empty sheet's, less that of the deepest minimum that counts, which needn't lie on the path. A height is over the sheet's middle plane, as that lies about the atom. ", "empty_sheet": {"cell": "C66O4", "lattice_constant_A": 2.456, "faces_are_alike": true, "widest_straight_channel_radius_to_the_nuclei_A": 1.9, "buckling_A": 0.0, "cell_moment_muB": 0, "about": "It was relaxed from the lowest form that an earlier search, in our DFT code, had found from starts near the plain cut. One whose atoms have hopped to other sites could be lower.", "largest_move_as_the_opening_relaxed_A": 0.1}, "free_atom_moment_muB": {"r²SCAN+rVV10": 1.0, "HSE06+D3(BJ)": 1.0, "rev-vdW-DF2": 1.0, "RPBE+D3(0)": 1.0}, "outcome": "In r²SCAN+rVV10 the top lies 1.9 eV over the free atom, so a landed atom leaves the sheet more easily than it passes, unless leaving has as high a barrier, which wasn't calculated.", "energies": {"barrier_from_above_eV": {"r²SCAN+rVV10": 3.31, "HSE06+D3(BJ)": 3.21, "rev-vdW-DF2": 3.21, "RPBE+D3(0)": 3.32}, "binding_energy_eV": {"r²SCAN+rVV10": 1.37, "HSE06+D3(BJ)": 1.18, "rev-vdW-DF2": 1.46, "RPBE+D3(0)": 1.33}, "top_over_the_free_atom_eV": {"r²SCAN+rVV10": 1.94, "HSE06+D3(BJ)": 2.04, "rev-vdW-DF2": 1.75, "RPBE+D3(0)": 1.99}, "deepest_minimum_over_half_a_molecule_of_Br₂_eV": {"r²SCAN+rVV10": -0.22, "HSE06+D3(BJ)": -0.03, "rev-vdW-DF2": -0.23, "RPBE+D3(0)": -0.22}, "top_over_half_a_molecule_of_Br₂_eV": {"r²SCAN+rVV10": 3.09, "HSE06+D3(BJ)": 3.19, "rev-vdW-DF2": 2.99, "RPBE+D3(0)": 3.1}, "deepest_minimum_over_an_adatom_on_the_perfect_sheet_eV": {"r²SCAN+rVV10": -0.63, "HSE06+D3(BJ)": -0.6, "rev-vdW-DF2": -0.6, "RPBE+D3(0)": -0.53}, "top_over_an_adatom_on_the_perfect_sheet_eV": {"r²SCAN+rVV10": 2.68, "HSE06+D3(BJ)": 2.62, "rev-vdW-DF2": 2.62, "RPBE+D3(0)": 2.79}}, "the_guest's_vibrations_per_cm": {"about": "Harmonic, and negative where imaginary. The sheet is held still, so the top's lowest, which is taken as the one along the path, can be real. Those under about 100, or 200 for H, are within the noise.", "at_the_landing_from_above": [47, 52, 94], "at_the_top": [26, 187, 332]}, "what_zero_point_energy_would_add_to_the_barrier_eV": 0.02, "rates": {"about": "Passages a second of an atom at the upper landing, by harmonic transition-state theory with no tunnelling: the prefactor times exp(−barrier/kT). The prefactor has only the guest's own vibrations and zero-point energy, with the sheet held still and soft or imaginary modes taken as at least 50 cm⁻¹, so it's rough, by a factor of ten or more. It leaves out getting away on the far side, and the atom's leaving, pairing or etching the sheet by easier ways.", "at_25_C": {"log10_of_the_prefactor_per_s": 11.0, "log10_of_the_rate_per_s": {"r²SCAN+rVV10": -44.9, "HSE06+D3(BJ)": -43.2, "rev-vdW-DF2": -43.2, "RPBE+D3(0)": -45.1}, "spread_in_decades": 1.9}, "at_400_C": {"log10_of_the_prefactor_per_s": 11.1, "log10_of_the_rate_per_s": {"r²SCAN+rVV10": -13.7, "HSE06+D3(BJ)": -13.0, "rev-vdW-DF2": -13.0, "RPBE+D3(0)": -13.8}, "spread_in_decades": 0.8}}, "landing_from_above": {"height_A": 2.72, "nearest_neighbours_A": {"C": [2.61]}, "moment_in_the_guest's_paw_sphere_muB": 0.0, "guest_bader_charge_e": -0.57, "largest_move_of_a_sheet_atom_A": 0.14, "cell_moment_muB": 0}, "top_of_the_path": {"nearest_neighbours_A": {"C": [1.83]}, "moment_in_the_guest's_paw_sphere_muB": 0.0, "guest_bader_charge_e": 0.15, "largest_move_of_a_sheet_atom_A": 3.08, "sheet_bonds_opened": ["C–O from 1.38 to 3.83 Å"], "cell_moment_muB": {"HSE06+D3(BJ)": 1.0, "rev-vdW-DF2": 0.0, "RPBE+D3(0)": 0.0}, "energy_of_deforming_the_sheet_alone_eV": 4.48}, "path": {"about": "From above to below, in r²SCAN+rVV10 on the quicker settings and the coarser mesh. Energies count from the landing from above, and the images' include the smearing's entropy. Images are only roughly relaxed, on springs, and can lie a few per cent over a saddle. Of two humps in a hop that mirror each other only one was climbed.", "steps": [{"minimum_eV": 0.0, "height_A": 2.72, "nearest_neighbours_A": {"C": [2.61]}}, {"hop": "not climbed, as it looked far lower than the highest"}, {"minimum_eV": 0.25, "height_A": 2.78, "nearest_neighbours_A": {"O": [3.41, 3.41, 3.42, 3.43], "C": [3.75, 3.75]}}, {"hop": "climbed", "top_eV": 3.37, "images_height_A": [2.78, 2.84, 2.87, 2.88, 2.92, 2.9, 2.71, 2.46, 2.07, 1.72, 1.14, 0.5, -0.05, -0.42, -1.14, -1.61, -1.95, -2.18, -2.34, -2.83, -2.86, -2.86, -2.78], "images_eV": [0.24, 0.25, 0.22, 0.15, 0.12, 0.13, 0.17, 0.42, 1.14, 1.36, 2.22, 2.95, 3.3, 3.37, 3.11, 3.01, 2.94, 2.93, 1.65, 0.15, 0.21, 0.25, 0.24], "images_cell_moment_muB": [0.5, 0.3, 0.0, 0.0, 0.0, 0.0, 0.0, 0.0, 0.0, 0.0, 0.0, 1.0, 1.0, 1.0, 0.0, 0.0, 0.0, 0.0, 0.0, 0.0, 0.0, 0.3, 0.5], "its_dips_relaxed": [{"minimum_eV": 0.12, "height_A": 2.94, "nearest_neighbours_A": {"C": [2.97, 3.06]}}, {"minimum_eV": 0.12, "height_A": -2.95, "nearest_neighbours_A": {"C": [2.99, 3.05]}}]}, {"minimum_eV": 0.25, "height_A": -2.78, "nearest_neighbours_A": {"O": [3.41, 3.41, 3.42, 3.43], "C": [3.75, 3.75]}}, {"hop": "not climbed, as it looked far lower than the highest"}, {"minimum_eV": 0.0, "height_A": -2.72, "nearest_neighbours_A": {"C": [2.61]}}], "crosses_this_far_from_the_axis_A": 1.2}, "structures": {"about": "Cartesian positions in Å, from r²SCAN+rVV10, of the guest and then of 24 of the sheet's atoms about its way.", "cell": [[14.737, 0.0, 0.0], [-7.368, 12.762, 0.0], [0.0, 0.0, 14.0]], "empty": ["C -1.78 2.49 0.00", "O -0.58 1.81 0.00", "C -1.82 3.89 0.00", "C 1.82 -3.89 0.00", "O 0.58 -1.81 0.00", "C 1.78 -2.49 0.00", "O 1.86 0.40 0.00", "C 3.05 -0.30 0.00", "C 0.63 2.49 0.00", "C 1.84 1.79 0.00", "C 0.63 3.90 0.00", "C 2.99 -1.72 0.00", "C 3.07 2.50 0.00", "C -4.28 -0.37 0.00", "C -3.07 -3.91 0.00", "C -4.30 -1.79 0.00", "C -3.07 -2.50 0.00", "C -3.05 0.30 0.00", "O -1.86 -0.40 0.00", "C -4.25 2.45 0.00", "C -2.99 1.72 0.00", "C -0.63 -3.90 0.00", "C -1.84 -1.79 0.00", "C -0.63 -2.49 0.00"], "landing_from_above": ["Br -2.86 0.15 2.73", "C -1.79 2.48 0.00", "O -0.58 1.81 0.02", "C -1.82 3.89 -0.01", "C 1.82 -3.89 -0.01", "O 0.58 -1.82 -0.04", "C 1.78 -2.49 -0.02", "O 1.86 0.41 0.00", "C 3.04 -0.30 0.00", "C 0.62 2.49 0.01", "C 1.84 1.79 0.01", "C 0.63 3.90 0.01", "C 2.98 -1.72 -0.02", "C 3.06 2.50 0.02", "C -4.29 -0.38 0.01", "C -3.07 -3.91 0.01", "C -4.30 -1.79 -0.03", "C -3.06 -2.49 -0.01", "C -3.03 0.29 0.12", "O -1.87 -0.41 -0.14", "C -4.24 2.45 0.01", "C -2.98 1.73 0.01", "C -0.63 -3.90 0.00", "C -1.85 -1.78 -0.04", "C -0.63 -2.49 -0.03"], "top_of_the_path": ["Br -1.16 -0.37 -0.88", "C -1.82 2.56 -0.41", "O -0.57 1.97 -0.65", "C -1.81 3.93 -0.09", "C 1.87 -3.95 0.35", "O 0.63 -1.94 0.24", "C 1.84 -2.56 0.24", "O 1.86 0.38 -0.15", "C 3.05 -0.33 -0.01", "C 0.64 2.52 -0.26", "C 1.83 1.77 -0.14", "C 0.65 3.92 -0.08", "C 3.01 -1.76 0.12", "C 3.06 2.48 0.01", "C -4.30 -0.36 -0.50", "C -3.02 -3.92 0.12", "C -4.22 -1.76 -0.29", "C -2.98 -2.52 -0.15", "C -3.37 0.57 -1.26", "O -3.42 0.54 -2.48", "C -4.25 2.50 -0.20", "C -3.03 1.86 -0.55", "C -0.57 -4.02 0.39", "C -1.67 -1.99 -0.20", "C -0.54 -2.66 0.20"]}, "run_times": ["r²SCAN+rVV10 relaxations of the perfect sheet's unit in VASP, at eight lattice constants (2 atoms): 292 s on 8 vCPUs (AMD EPYC).", "r²SCAN+rVV10 relaxation in VASP, with any trials of other spin states, 9 runs (70 to 71 atoms): 1,286 to 13,042 s each on 16 vCPUs (AMD EPYC, Intel Xeon).", "a search for resting places and paths, by the learned potential PET-MAD-S 1.6 (71 atoms): 787 s on 8 vCPUs (AMD EPYC).", "r²SCAN+rVV10 relaxation of one image across its path, in VASP, 21 runs (71 atoms): 752 to 4,612 s each on 16 vCPUs (AMD EPYC, Intel Xeon).", "r²SCAN+rVV10 search for a saddle in VASP, with the guest's vibrations and any trials of other spin states there (71 atoms): 4,816 s on 16 vCPUs (Intel Xeon).", "single points in VASP, with any trials of other spin states, by r²SCAN+rVV10, rev-vdW-DF2, RPBE+D3(0), 3 runs (70 to 71 atoms): 3,358 to 14,752 s each on 16 vCPUs (AMD EPYC, Intel Xeon).", "single points in VASP, with any trials of other spin states, by r²SCAN+rVV10, HSE06+D3(BJ), 3 runs (70 to 71 atoms): 3,707 to 4,861 s each on 32 vCPUs (AMD EPYC).", "single points in VASP, with any trials of other spin states, by r²SCAN+rVV10 (70 atoms): 2,228 s on 16 vCPUs (Intel Xeon).", "the guest's vibrations by finite differences, in r²SCAN+rVV10, in VASP (71 atoms): 789 s on 16 vCPUs (AMD EPYC).", "single points in VASP, with any trials of other spin states, by r²SCAN+rVV10, rev-vdW-DF2, RPBE+D3(0), 2 runs (1 to 2 atoms): 169 to 364 s each on 8 vCPUs (AMD EPYC).", "single points in VASP, with any trials of other spin states, by r²SCAN+rVV10, HSE06+D3(BJ), 2 runs (1 to 2 atoms): 125 to 276 s each on 8 vCPUs (AMD EPYC).", "single points in VASP, with any trials of other spin states, by r²SCAN+rVV10 (1 atoms): 458 s on 8 vCPUs (AMD EPYC).", "r²SCAN+rVV10 relaxation in VASP, with any trials of other spin states (2 atoms): 178 s on 8 vCPUs (AMD EPYC)."]}